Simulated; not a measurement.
{"formula": "BaTaF7", "space_group": "Pa-3", "property": "point defect", "of": {"defect": "W on Ta's site"}, "method": {"name": "r²SCAN supercell at one k-point, searched from several starting structures in PBEsol, relaxed in VASP, given its energies by single points in our DFT code, corrected for its size, and set against HSE06's band edges", "program": "VASP 6.6.1 for the supercells' structures, with our DFT code for their energies, our DFT code for the band edges and the permittivity, and pydefect 0.10.1 for the correction", "known_error": "Twenty donors' levels were 0.15 eV from measured ones on average, but the seven deeper than 0.1 eV were 0.4 off and the worst 1.4; formation energies were 0.5 eV off for Schottky and Frenkel pairs, nearly all in halides, and a like calculation of neutral oxygen vacancies was 0.8 eV off. All those tests but the oxygen vacancies' had VASP's energies for the supercells, and not our DFT code's. The cells weren't relaxed again in our DFT code, which would usually change the energies only slightly. A capture's relaxation and emission peak are more sensitive to that."}, "notes": ["Charges from +1 to −1 were calculated, in a supercell of 72 atoms whose images lie 9.9 Å apart. There, at one mean-value k-point, away from Γ, VASP relaxed twelve defect structures with PBEsol, and then, with r²SCAN, the best at each charge that the defect held. A relaxation stops, often at its first step in the second functional, once it is predicted to gain under 4 meV more in the first or 8 meV in the second, and that gain is counted. One that runs out of steps may have up to 50 meV left. The size correction (after Kumagai and Oba) uses a static permittivity of 10.0.", "Where W has a partly filled d or f shell, its levels are less sure, since r²SCAN misplaces such a shell.", "Each charge's spin was chosen at a k-point that splits degenerate levels, and in PBEsol unless another came close there, so a higher one may be the true one. Only the nearest neighbours are listed, so longer bonds may be left out. HSE06 often makes so wide a gap too narrow, by a few tenths of an eV or, in the widest, by over 2 eV, so levels may lie further from one edge or both than is given, and one just inside the true gap may be missed. The edges' error also passes into the formation energies of charged states, and of those with a shallow or localised carrier.", "Spin–orbit coupling is left out, though it is strong in the 5d shell of W, so any level or spin that involves that shell is less sure.", "The remaining notes are on the crystal's structure and ground state.", "The gap of a halide in r²SCAN is typically 25 to 35% too narrow, by our tests."], "caution": "Some of these results are doubtful; see the notes after them.", "structure": {"cell": {"a": 9.908}, "sites": [["Ba", "4a", 0, 0, 0], ["Ba", "4b", 0.5, 0.5, 0.5], ["Ta", "8c", 0.2234, 0.2234, 0.2234], ["F", "8c", 0.3358, 0.3358, 0.3358], ["F", "24d", 0.0529, 0.1178, 0.2561], ["F", "24d", 0.1008, 0.1348, 0.7747]], "relaxed_in": "r²SCAN", "starting_structure": "a calculated one from the Materials Project"}, "values": {"host_band_gap_eV": 8.06, "stable_charges": [1, 0, -1], "transition_levels": [{"charges": "+1/0", "above_valence_band_eV": 5.13, "below_conduction_band_eV": 2.93}, {"charges": "0/-1", "above_valence_band_eV": 6.34, "below_conduction_band_eV": 1.72}], "formation_energy_with_fermi_level_at_valence_band_top_eV": {"+1": -5.17, "0": -0.04, "-1": 6.29}, "formation_energy_with_fermi_level_in_mid_gap_eV": -1.14, "growth_for_these_energies": {"favours_the_defect": "most", "chemical_potentials_from_elements_at_0_K_eV": {"W": 0.0, "Ta": -4.76}, "in_equilibrium_with": ["solid BaWF₇ (structure by analogy)"]}, "unpaired_electrons": {"+1": 0, "0": 1, "-1": 2}, "capture_of_a_carrier": {"charge_before": 0, "captures": "hole", "zero_phonon_line_eV": 5.13, "relaxation_energy_eV": 1.33, "mean_phonon_energy_meV": 65, "huang_rhys_factor": 20.5, "classical_barrier_to_nonradiative_capture_eV": 2.7, "emission_peak_if_radiative_eV": 3.8, "emission_width_at_300_K_eV": 0.75}}, "ground_state": {"method": "r²SCAN", "program": "our DFT code", "energy_above_hull_meV_per_atom": 0, "magnetic_order": "none"}, "notes_on_the_results": {"notes": ["Aligned by the mean electrostatic potential, HSE06's valence-band top lies 1.09 eV below r²SCAN's, and its conduction-band bottom 0.48 eV above r²SCAN's, whose gap is 6.49 eV with the supercell's settings. These values leave out spin–orbit coupling, which narrows the ground state's gap by 0.06 eV. Unless it is said below, a deep level stays put while those edges move, so its depth changes by that edge's shift.", "The formation energies and levels are from single points in our DFT code with r²SCAN, at the same k-point, on the structures that VASP relaxed: the perfect cell's and the defect's at charges of +1, 0 and −1. The elements' energies are our DFT code's too, as the chemical potentials are. The structures, the spins, the orbitals that decide which states count and the relaxation that follows a capture are VASP's. So are r²SCAN's own gap and band edges above, and the energy by which the perfect crystal traps a carrier, which therefore compares only roughly with the energies here.", "At a charge of +1, it has 7 F at 1.87 to 1.94 Å, where Ta had 7 F at 1.93 to 2.01 Å. At a charge of 0, with one unpaired electron and 89% of the atoms' spin on one W, it has 7 F at 1.92 to 1.99 Å, where Ta had 7 F at 1.93 to 2.01 Å. At a charge of −1, with two unpaired electrons and 90% of the atoms' spin on one W, it has 7 F at 1.99 to 2.04 Å, where Ta had 7 F at 1.93 to 2.01 Å.", "At a charge of 0 the defect can capture a hole from the valence-band top, which frees 5.13 eV. The atoms then move, by 2.8 amu^½ Å in mass-weighted distance, and give 1.33 eV to phonons, so the emission peaks at 3.80 eV. Of that relaxation, 0.60 eV is the correction for the cell's size, mostly for the ions' polarisation beyond it. The motion and its forces are only those within the cell. By the forces that set off that motion, the phonons' mean energy is 65 meV, and so the Huang–Rhys factor is 20. That makes the band 0.69 eV wide at half its height in the cold, and 0.75 eV at 300 K. The two states' parabolas cross 2.7 eV up, which is the classical barrier to capture without light. Any error in HSE06's gap passes into these energies. Stiff modes rule the phonons' mean energy, so the Huang–Rhys factor is a lower bound. This isn't the light of a transition within W's own d or f shells, which wasn't calculated. The hole is taken from its band's edge, though by this method it first traps itself in this crystal, by 1.89 eV, which would lower the zero-phonon line by as much. In our tests in GaN, this method's emission peaks were 0.15 to 0.9 eV too low.", "F₂ is taken as no richer than at 1000 K and 1 bar, and all else is at 0 K. With the Fermi level less than 5.17 eV above the valence-band top, or less than 1.77 eV below the conduction-band bottom, its energy is below zero, so it would form until it had pushed the Fermi level back. When neutral it costs about nothing, so it mixes freely with the host.", "The remaining notes are on the crystal's structure and ground state.", "Learned potentials relaxed some other structures of this formula and put them higher, and DFT didn't calculate them, so one may still be lower."]}, "run_times": {"this_property": ["Our DFT code, r²SCAN single point (72 atoms, 3×3×3 k-mesh): 11 s on 16 vCPUs (AMD EPYC).", "Our DFT code, HSE06 single point with band energies (72 atoms, 2×2×2 k-mesh, bands at 2 k-points): 5.7 min on 32 vCPUs (AMD EPYC).", "Our DFT code, r²SCAN single point with band energies (72 atoms, 3×3×3 k-mesh, bands at 4 k-points): 15 s on 16 vCPUs (AMD EPYC).", "Our DFT code, r²SCAN DFPT Γ-point phonons, permittivity and Born charges with their ground state (72 atoms, 3×3×3 k-mesh, further k-points of its own for the field's response): 5.8 min on 16 vCPUs (AMD EPYC).", "pydefect, finite-size charge corrections, 13 runs: 2 s each on 4 vCPUs (Intel Xeon), summing to 26 s.", "Our DFT code, r²SCAN single point, 4 runs (72 atoms, 1 k-point): from 38 s (spin-polarised) to 2.1 min (spin-polarised, charged cell) on 4 vCPUs (Intel Xeon), summing to 4.4 min.", "Its runs, timed or not, include those on the perfect crystal, and any on an element, but not those behind its hull of competing phases."]}}